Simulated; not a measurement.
{"formula": "ScNbRh2", "space_group": "P4/mmm", "property": "relaxed structure and formation energy", "method": {"name": "r²SCAN", "program": "dft", "known_error": "On alloys and other crystals with few anions or none in our tests, it missed measured formation enthalpies by 0.05 eV per atom and volumes by 1.5% on average. Its competing phases and elements may have used any of our builds. Put on one zero, their energies agreed within 0.13 meV per atom in nine of ten, but about one magnetic run in fifty ended in another state."}, "notes": ["A learned potential took the relaxation's first steps, and DFT finished it. No distortion of lower symmetry was looked for, except any that an order of spins or orbitals brings, so the crystal may be unstable against one.", "The hull is built from a list of measured and predicted phases of these elements, in the same method. Most of those were relaxed by a learned potential and then loosely by DFT, which in a few left the potential's cell as it was.", "In our tests the cohesive energies of 22 transition metals missed by 0.4 eV per atom on average, and a compound carries its elements' errors in proportion.", "The states at the Fermi level are averaged over about 0.1 eV.", "The formation energy is relative to hcp Sc (ferromagnetic in r²SCAN, unlike the real metal; the moments lower that metal by about 40 meV per Sc atom), bcc Nb and fcc Rh.", "Our list of phases has no other structure of this formula, so none was compared."], "structure": {"cell": {"a": 3.018, "c": 7.058}, "sites": [["Sc", "1a", 0, 0, 0], ["Nb", "1b", 0, 0, 0.5], ["Rh", "2h", 0.5, 0.5, 0.2468]], "relaxed_in": "r²SCAN", "before_relaxation": {"source": "a calculated one from the Alexandria database", "space_group": "P4/mmm", "cell": {"a": 3.029, "c": 7.17}, "sites": [["Sc", "1a", 0, 0, 0], ["Nb", "1b", 0, 0, 0.5], ["Rh", "2h", 0.5, 0.5, 0.2484]]}}, "values": {"formation_energy_eV_per_atom": -0.681, "energy_above_hull_meV_per_atom": 82, "cohesive_energy_eV_per_atom": 6.02, "band_gap_eV": 0.0, "states_at_fermi_level_per_eV_per_atom": 0.76, "unenhanced_sommerfeld_coefficient_mJ_per_K2_per_mol_of_atoms": 1.79, "density_g_per_cm3": 8.88, "volume_Å3_per_atom": 16.08, "magnetic_order": "none", "dimensions_of_bonding": 3, "is_polar": false, "nearest_neighbours_Å": {"Sc–Rh": 2.76, "Nb–Rh": 2.78}, "neighbours": {"Sc": "8 Rh at 2.76 Å, 4 Sc at 3.02 Å and 2 Nb at 3.53 Å", "Nb": "8 Rh at 2.78 Å, 4 Nb at 3.02 Å and 2 Sc at 3.53 Å", "Rh": "4 Sc at 2.76 Å, 4 Nb at 2.78 Å and 4 Rh at 3.02 Å [cuboctahedron]"}, "lowest_mixture_of_other_formulas": [{"formula": "NbRh", "space_group": "P4/mmm", "share_of_atoms": 0.5, "formation_energy_eV_per_atom": -0.452, "structure_is_from": "the Materials Project"}, {"formula": "ScRh", "space_group": "Pm-3m", "share_of_atoms": 0.5, "formation_energy_eV_per_atom": -1.075, "structure_is_from": "the Materials Project"}], "energy_above_that_mixture_meV_per_atom": 82}, "notes_on_the_results": {"notes": ["No lower state came from starting with parallel or opposed spins. The first, coarse run had moments, which died in the relaxation."]}, "run_times": {"relaxation_and_ground_state": ["The learned potential PET-MAD, first guess at the structure, which DFT may not use (4 atoms): 11 s on 4 vCPUs (Intel Xeon).", "r²SCAN single point, 10 runs: from 5 s (4 atoms, 128 k-points, spin-polarised) to 16 s (8 atoms, 256 k-points, spin-polarised, light settings) on 4 vCPUs, summing to 96 s.", "r²SCAN relaxation, 2 runs (4 atoms, 576 k-points, spin-polarised, 4 steps): 8 to 23 s each on 4 vCPUs.", "r²SCAN relaxation (4 atoms, 3,388 k-points, 6 steps): 17 s on 16 vCPUs (AMD EPYC).", "r²SCAN single point with band energies (4 atoms, 648 k-points, bands at 288 k-points): 9 s on 4 vCPUs (AMD EPYC).", "Together these used 14 vCPU-minutes."]}}